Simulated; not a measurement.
{"formula": "Bi12TiO20", "space_group": "I23", "property": "relaxed structure and ground state", "method": {"name": "LAK", "program": "VASP 6.6.1", "in_general": "The crystal is relaxed with density functional theory in VASP, a plane-wave PAW code, using LAK, a meta-GGA functional, with spin. DFT starts from a learned potential's guess (PET-MAD or PET-OMat) where that lies near the starting structure, and from the starting structure too where the guess goes far. A few collinear magnetic orders are tried wherever a moment survives, and the relaxation keeps the starting symmetry unless such an order lowers it. All this is at 0 K, for perfectly ordered crystals, without zero-point energy, spin–orbit coupling, a Hubbard U or long-range dispersion forces. VASP gives the energies, forces and stresses, and our own optimiser moves the atoms and the cell, with the stress corrected for the finite cutoff.", "caveats": ["Spin–orbit coupling, which is left out, may narrow this gap. In our tests on 266 insulators with bismuth, pooled over methods from PBE and r²SCAN to hybrids and G₀W₀, it took 0.45 eV off the gap in the median, and up to 1.7."]}, "structure": {"cell": {"a": 10.39}, "sites": [["Bi", "24f", 0.0166, 0.1782, 0.3179], ["Ti", "2a", 0, 0, 0], ["O", "8c", 0.1925, 0.1925, 0.1925], ["O", "8c", 0.3979, 0.3979, 0.3979], ["O", "24f", 0.0139, 0.3666, 0.7459]], "relaxed_in": "LAK", "starting_structure": "a calculated one from the Materials Project", "before_relaxation": {"space_group": "I23", "cell": {"a": 10.18}, "sites": [["Bi", "24f", 0.0148, 0.1766, 0.3195], ["Ti", "2a", 0, 0, 0], ["O", "8c", 0.1941, 0.1941, 0.1941], ["O", "8c", 0.3961, 0.3961, 0.3961], ["O", "24f", 0.0114, 0.3679, 0.7515]]}}, "values": {"volume_Å3_per_atom": 16.99, "density_g_per_cm3": 8.52, "formation_energy_eV_per_atom": -1.5, "band_gap_eV": 2.93, "least_direct_gap_eV": 3.29, "magnetic_order": "none"}, "notes_on_the_results": {"notes": ["Relaxed Bi₁₂TiO₂₀: space group I23, 33 atoms in the primitive cell, 16.99 Å³ per atom, 8.52 g/cm³", "Neighbours: Bi has 5 O (3 at 2.09 to 2.25 and 2 at 2.66 to 2.68 Å) [1 more O at 3.21 Å]. Ti has 4 O at 1.84 Å [TiO₄ tetrahedron]. O1 has 3 Bi at 2.25 Å. O2 has 1 Ti at 1.84 Å and 3 Bi at 2.68 Å. O3 has 3 Bi (1 at 2.09, 1 at 2.24 and 1 at 2.66 Å, the nearest two 122° apart). The shortest Bi–Bi distance is 3.72 Å and Bi–Ti 3.79 Å.", "Formation energy: −1.500 eV per atom, from rhombohedral Bi (space group R-3m), ω-Ti (space group P6/mmm, ferrimagnetic in LAK, unlike the real metal; LAK puts this form 16 meV per atom lower than hcp Ti) and O₂ molecules.", "Magnetism: no moments survive from a start with parallel spins.", "Band gap (LAK): 2.93 eV, indirect, from Γ to H. The least direct gap is 3.29 eV, at a point near k = (0.6, 0, 0). Spin–orbit coupling, which is left out, may narrow this gap. In our tests on 266 insulators with bismuth, pooled over methods from PBE and r²SCAN to hybrids and G₀W₀, it took 0.45 eV off the gap in the median, and up to 1.7. Here k is in the reciprocal axes of the conventional cell."]}, "run_times": {"this_calculation": ["The learned potential PET-MAD, first guess at the structure, which DFT may not use (33 atoms): 13 s on 4 vCPUs (AMD EPYC).", "VASP, LAK single point (33 atoms, 2×2×2 k-mesh, spin-polarised, light settings): 20 min on 4 vCPUs (AMD EPYC).", "The learned potential PET-OMat, finite-difference Hessian to precondition DFT's relaxation, 2 runs (33 atoms): 5 to 6 s each on 4 vCPUs (AMD EPYC).", "VASP, LAK relaxation, 2 runs (33 atoms): 7.4 min (2×2×2 k-mesh, 5 steps) and 18 min (32 k-points, 3 steps) on 16 vCPUs (AMD EPYC).", "VASP, LAK single point with band energies (33 atoms, 3×3×3 k-mesh, bands at 62 k-points): 35 min on 16 vCPUs (AMD EPYC).", "Together these used 17 vCPU-hours."]}}